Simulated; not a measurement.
{"formula": "Ce3Ga3Ge2O10S3", "space_group": "C2", "property": "the band gap in LAK, TASK, mTASK or HLE17, semilocal stand-ins for a hybrid", "method": {"name": "a meta-GGA made for gaps, starting from the crystal as relaxed in r²SCAN", "program": "VASP 6.6.1", "settings": {"functional": "TASK"}, "run_in": "TASK", "in_general": "Each meta-GGA is self-consistent on the ground state's structure and magnetic order, without spin–orbit coupling. Against measured gaps, our mean signed errors for s–p semiconductors and for insulators over 4.5 eV were: TASK +0.1 and −0.5 eV, mTASK +0.4 and +0.5, LAK −0.2 and −2.4, HLE17 −0.3 and −1.7, and r²SCAN −0.6 and −2.5. All were low for oxides with empty d shells, and TASK averaged −0.7 in oxides and fluorides. VASP gives the levels, and our own scripts find the band edges. Any check in GPAW calls Libxc through a wrapper of our own for LAK and HLE17, and makes some of its PAW files afresh.", "caveats": ["In an insulator, potentials of this kind put the f levels of Ce too near the Fermi level. So a real gap that involves them usually comes out too small, and is often missing where the shell holds electrons.", "The starting structure is from Yan et al., Dalton Transactions, 2025, doi:10.1039/d5dt01100k."]}, "notes": ["In an insulator, potentials of this kind put the f levels of Ce too near the Fermi level. So a real gap that involves them usually comes out too small, and is often missing where the shell holds electrons."], "structure": {"cell": {"a": 22.955, "b": 10.11, "c": 14.842, "beta": 130.25}, "sites": [["Ce", "4c", 0.0085, 0, 0.1332], ["Ce", "4c", 0.0139, 0.0047, 0.639], ["Ce", "4c", 0.1777, 0.4421, 0.8019], ["Ce", "4c", 0.1798, 0.4254, 0.3051], ["Ce", "4c", 0.1895, 0.4665, 0.5643], ["Ce", "4c", 0.1928, 0.4664, 0.0674], ["Ga", "2a", 0, 0.4446, 0], ["Ga", "2b", 0, 0.4416, 0.5], ["Ga", "4c", 0.0003, 0.4436, 0.2487], ["Ga", "4c", 0.0938, 0.7283, 0.5925], ["Ga", "4c", 0.0941, 0.7288, 0.3429], ["Ga", "4c", 0.0955, 0.7275, 0.0964], ["Ga", "4c", 0.0952, 0.7277, 0.8473], ["Ge", "4c", 0.1658, 0.1326, 0.4107], ["Ge", "4c", 0.1667, 0.1334, 0.6713], ["Ge", "4c", 0.1666, 0.1352, 0.1737], ["Ge", "4c", 0.1669, 0.1355, 0.9094], ["O", "2a", 0, 0.8078, 0], ["O", "2b", 0, 0.8125, 0.5], ["O", "4c", 0.0009, 0.8102, 0.7522], ["O", "4c", 0.0781, 0.0579, 0.3414], ["O", "4c", 0.0794, 0.0607, 0.5579], ["O", "4c", 0.0805, 0.0567, 0.068], ["O", "4c", 0.0815, 0.0588, 0.8514], ["O", "4c", 0.0873, 0.5451, 0.5848], ["O", "4c", 0.0878, 0.545, 0.8411], ["O", "4c", 0.0888, 0.5447, 0.0901], ["O", "4c", 0.0886, 0.5454, 0.3371], ["O", "4c", 0.163, 0.1106, 0.7867], ["O", "4c", 0.1704, 0.2991, 0.4438], ["O", "4c", 0.1718, 0.1554, 0.2977], ["O", "4c", 0.1716, 0.3013, 0.1498], ["O", "4c", 0.1731, 0.3026, 0.661], ["O", "4c", 0.1729, 0.3041, 0.9336], ["O", "4c", 0.2461, 0.0367, 0.512], ["O", "4c", 0.248, 0.0419, 0.7281], ["O", "4c", 0.2478, 0.0428, 0.233], ["O", "4c", 0.2485, 0.0455, 0.0157], ["S", "4c", 0.0081, 0.3158, 0.1323], ["S", "4c", 0.0097, 0.3175, 0.6356], ["S", "4c", 0.1537, 0.8087, 0.2788], ["S", "4c", 0.1552, 0.7939, 0.7801], ["S", "4c", 0.16, 0.7824, 0.5341], ["S", "4c", 0.1638, 0.7797, 0.0399]], "relaxed_in": "r²SCAN", "starting_structure": "a measured one, from a paper's table"}, "values": {"band_gap_in_TASK_in_eV": 0.56, "excess_of_the_least_direct_gap_over_the_band_gap_in_TASK_in_eV": 0}, "notes_on_the_results": {"notes": ["Band gap in TASK, by VASP, on the structure and in the magnetic order that r²SCAN gave: 0.56 eV, direct, at Γ. Both edges belong to the majority spin.", "Band gap in r²SCAN itself, by our DFT code in the ground state: 0.77 eV, direct, at a point near k = (0.83, 0, 0). Here k is in the reciprocal axes of the conventional cell.", "Moments within atomic spheres in TASK: Ce 0.95 μB (r²SCAN has 0.93)."]}, "run_times": {"this_calculation": ["VASP, TASK ground state and band-edge search, including its r²SCAN start (84 atoms, 18 k-points, spin-polarised): 17 h on 60 vCPUs (Intel Xeon)."]}}